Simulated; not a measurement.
{"material": "Zn0.67Mg0.33O with Sc on 8.33% of the cation sites and compensating vacancies on 4.17% of the cation sites, stress-free", "series": ["Zn0.67Mg0.33O with 4 X on cation sites and 2 cation vacancies, in a cell of 48 formula units, stress-free: the element X changes", "Zn0.67Mg0.33O with 2n Sc on cation sites and n cation vacancies, in a cell of 48 formula units, stress-free: the number n changes"], "method": "Plane-wave PAW DFT in our DFT code, with static nuclei, in a neutral periodic cell of 48 formula units, Zn26Mg16Sc4O48. Structures were searched with the learned potential PET-MAD, which also proposed the steps, and relaxed on r²SCAN+rVV10's forces at the k-point (¼, ¼, ¼). Values in r²SCAN, PBEsol and LDA are each relaxed again in that functional, on its own lattice, and HSE06's are single points on the r²SCAN+rVV10 structures. Energies, gaps and charges are taken on four k-points that include Γ, after a search for lower electronic states, which also tries spin in the main method, and in the others if the gap is narrow. A gap is between the last filled and the first empty level there, a defect's included. The smooth cutoff is centred at 570 eV, or 510 eV in HSE06. The cell's size and c/a are free, and it keeps its hexagonal or cubic shape. The cations are in one fixed quasi-random arrangement. Coordinations are Hoppe's effective ones, with their weighted bond lengths. PET-MAD tried each compensating vacancy or guest anion on each site in turn, separately in each stress-free phase. The layered structure is the wurtzite's own cell, relaxed with each column's mean buckling held at zero, so it needn't be a minimum. Rock salt and zinc blende have a quasi-random arrangement of their own. Two cells' levels are lined up by the mean electrostatic potential at their O atoms. There is no vibrational, surface or interface energy.", "known_errors": ["The checks against measurements give mean differences, for r²SCAN+rVV10 unless another method is named. Our marks were set beforehand. A value's is in brackets, and changes between compositions or stresses have to be within 50% of their size, with 80% going the right way.", "The lattice constant a, against AlScN and GaScN films: 0.8% off on 13 values (mark 1%); the changes are 31% off; 9 of 9 go the right way. This met our marks.", "The ratio c/a, against AlScN, AlBN, GaScN and ZnMgO films: 0.9% off on 20 values (mark 1.5%); the changes are 33% off; 12 of 12 go the right way. This met our marks.", "The HSE06 gap, against AlScN, AlBN, AlYN and ZnMgO films: 12% off on 13 values (mark 10%); the changes are 39% off; 7 of 8 go the right way. This missed our marks.", "The dopant's share past which rock salt is lower than wurtzite, against where it first appears in films: 33% off on 4 values (mark 25%). This missed our marks. It's 49% against 35 to 40% in AlScN, 37% against 58% in ZnMgO, and 19% against 30% in AlCrN.", "Other dopants weren't checked, nor the effects of vacancies or strain.", "VASP's r²SCAN+rVV10 differs by 1% on 7 energies (of 339 meV per formula unit on average).", "In undoped crystals, on 33 energies (of 350 meV per formula unit on average), the differences from the RPA are 3% for r²SCAN+rVV10, 5% for r²SCAN, 9% for PBEsol, 6% for LDA and 4% for HSE06.", "A doped cell's stress-free phases are searched twice, the second time harder. So a lower form may remain.", "Another quasi-random arrangement of the dopants changed 36 energies between phases by 5% on average, and 27 meV per formula unit at most."], "energy_over_the_wurtzite_phase_meV_per_formula_unit": {"layered hexagonal (held flat)": {"r²SCAN+rVV10": -9.0, "r²SCAN": -0.1, "PBEsol": 1.6, "LDA": -5.4, "HSE06": 8.9, "methods_agree_on_the_sign": "no"}, "rock salt": {"r²SCAN+rVV10": -65.1, "r²SCAN": -19.8, "PBEsol": -14.3, "LDA": -43.0, "HSE06": 25.4, "methods_agree_on_the_sign": "no"}, "zinc blende": {"r²SCAN+rVV10": 61.6, "r²SCAN": 58.2, "PBEsol": 50.9, "LDA": 54.5, "HSE06": 58.6, "methods_agree_on_the_sign": "yes"}}, "lowest_of_these": {"r²SCAN+rVV10": "rock salt", "r²SCAN": "rock salt", "PBEsol": "rock salt", "LDA": "rock salt", "HSE06": "wurtzite"}, "changes": {"from": "ZnO with Mg on 33.3% of the cation sites, stress-free", "the layered hexagonal (held flat) phase's energy over the wurtzite phase's, in meV per formula unit": {"r²SCAN+rVV10": -51.2, "r²SCAN": -53.8, "PBEsol": -53.7, "LDA": -55.3, "HSE06": -58.5, "methods_agree_on_the_sign": "yes"}, "the rock salt phase's energy over the wurtzite phase's, in meV per formula unit": {"r²SCAN+rVV10": -80.6, "r²SCAN": -84.8, "PBEsol": -87.2, "LDA": -93.8, "HSE06": -91.2, "methods_agree_on_the_sign": "yes"}, "the zinc blende phase's energy over the wurtzite phase's, in meV per formula unit": {"r²SCAN+rVV10": 33.2, "r²SCAN": 29.4, "PBEsol": 26.3, "LDA": 30.7, "HSE06": 25.0, "methods_agree_on_the_sign": "yes"}, "the wurtzite phase's gap, in eV": {"r²SCAN+rVV10": 0.07, "r²SCAN": 0.01, "PBEsol": 0.03, "LDA": 0.07, "HSE06": -0.01, "methods_agree_on_the_sign": "too close to tell"}, "the wurtzite phase's last filled and first empty levels, in eV": {"HSE06": [0.21, 0.2]}}, "phases": {"wurtzite": {"search": "PET-MAD relaxed 235 starts, of which 146 kept this phase, and r²SCAN+rVV10 refined 9.", "r²SCAN+rVV10": {"a_A": 3.301, "c_A": 4.965, "c_over_a": 1.504, "mean_u": 0.4117, "least_and_most_buckling_of_a_column_A": [-0.1, 0.51], "volume_per_cation_site_A3": 23.43, "by_element": {"Zn": {"coordination": 4.0, "bond_A": 1.971, "bader_charge_e": 1.28}, "Mg": {"coordination": 4.0, "bond_A": 1.967, "bader_charge_e": 1.74}, "Sc": {"coordination": 4.2, "bond_A": 2.018, "bader_charge_e": 2.05}, "O": {"coordination": 3.8, "bond_A": 1.973, "bader_charge_e": -1.44}}}, "r²SCAN": {"a_A": 3.301, "c_A": 5.019}, "PBEsol": {"a_A": 3.299, "c_A": 5.02}, "LDA": {"a_A": 3.265, "c_A": 4.935}, "gap_eV": {"r²SCAN+rVV10": 2.1, "r²SCAN": 2.08, "PBEsol": 1.51, "LDA": 1.66, "HSE06": 3.33}, "lowest_sites_found": [{"what": "cation vacancy", "bonded_sites": ["O", "O", "O", "O"], "nearest_dopant_A": 3.1, "nearest_vacancy_A": 3.3}, {"what": "cation vacancy", "bonded_sites": ["O", "O", "O", "O"], "nearest_dopant_A": 3.1, "nearest_vacancy_A": 3.3}]}, "layered hexagonal (held flat)": {"r²SCAN+rVV10": {"a_A": 3.454, "c_A": 4.351, "c_over_a": 1.26, "mean_u": 0.5, "least_and_most_buckling_of_a_column_A": [0.0, 0.0], "volume_per_cation_site_A3": 22.47, "by_element": {"Zn": {"coordination": 4.6, "bond_A": 2.034, "bader_charge_e": 1.3}, "Mg": {"coordination": 4.6, "bond_A": 2.022, "bader_charge_e": 1.74}, "Sc": {"coordination": 4.6, "bond_A": 2.031, "bader_charge_e": 2.04}, "O": {"coordination": 4.4, "bond_A": 2.03, "bader_charge_e": -1.46}}}, "r²SCAN": {"a_A": 3.462, "c_A": 4.364}, "PBEsol": {"a_A": 3.459, "c_A": 4.371}, "LDA": {"a_A": 3.42, "c_A": 4.311}, "gap_eV": {"r²SCAN+rVV10": 2.23, "r²SCAN": 2.28, "PBEsol": 1.69, "LDA": 1.81, "HSE06": 3.48}, "last_filled_and_first_empty_levels'_shifts_from_the_wurtzite_phase_eV": {"HSE06": [-0.07, 0.08]}}, "rock salt": {"search": "PET-MAD relaxed 171 starts, of which 171 kept this phase, and r²SCAN+rVV10 refined 18.", "r²SCAN+rVV10": {"a_A": 4.25, "volume_per_cation_site_A3": 19.19, "by_element": {"Zn": {"coordination": 5.9, "bond_A": 2.122, "bader_charge_e": 1.32}, "Mg": {"coordination": 5.9, "bond_A": 2.106, "bader_charge_e": 1.75}, "Sc": {"coordination": 5.9, "bond_A": 2.105, "bader_charge_e": 2.06}, "O": {"coordination": 5.7, "bond_A": 2.115, "bader_charge_e": -1.47}}}, "r²SCAN": {"a_A": 4.261}, "PBEsol": {"a_A": 4.261}, "LDA": {"a_A": 4.209}, "gap_eV": {"r²SCAN+rVV10": 2.65, "r²SCAN": 2.64, "PBEsol": 1.93, "LDA": 2.16, "HSE06": 3.83}, "last_filled_and_first_empty_levels'_shifts_from_the_wurtzite_phase_eV": {"HSE06": [0.23, 0.73]}, "lowest_sites_found": [{"what": "cation vacancy", "bonded_sites": ["O", "O", "O", "O", "O", "O"], "nearest_dopant_A": 3.0, "nearest_vacancy_A": 5.2}, {"what": "cation vacancy", "bonded_sites": ["O", "O", "O", "O", "O", "O"], "nearest_dopant_A": 3.0, "nearest_vacancy_A": 5.2}]}, "zinc blende": {"search": "PET-MAD relaxed 171 starts, of which 171 kept this phase, and r²SCAN+rVV10 refined 11.", "r²SCAN+rVV10": {"a_A": 4.571, "volume_per_cation_site_A3": 23.87, "by_element": {"Zn": {"coordination": 4.0, "bond_A": 1.969, "bader_charge_e": 1.26}, "Mg": {"coordination": 4.0, "bond_A": 1.962, "bader_charge_e": 1.73}, "Sc": {"coordination": 3.9, "bond_A": 1.978, "bader_charge_e": 2.0}, "O": {"coordination": 3.8, "bond_A": 1.968, "bader_charge_e": -1.43}}}, "r²SCAN": {"a_A": 4.584}, "PBEsol": {"a_A": 4.582}, "LDA": {"a_A": 4.526}, "gap_eV": {"r²SCAN+rVV10": 1.88, "r²SCAN": 1.9, "PBEsol": 1.34, "LDA": 1.45, "HSE06": 3.06}, "last_filled_and_first_empty_levels'_shifts_from_the_wurtzite_phase_eV": {"HSE06": [0.15, -0.12]}, "lowest_sites_found": [{"what": "cation vacancy", "bonded_sites": ["O", "O", "O", "O"], "nearest_dopant_A": 3.2, "nearest_vacancy_A": 5.6}, {"what": "cation vacancy", "bonded_sites": ["O", "O", "O", "O"], "nearest_dopant_A": 3.2, "nearest_vacancy_A": 5.6}]}}, "r²SCAN+rVV10_structure_of_the_wurtzite_phase": {"cell_A": [[9.903, 0.0, 0.0], [0.0, 11.435, 0.0], [0.0, 0.0, 9.931]], "fractional_positions": {"Zn": "0.0016 0.0007 0.0024; 0.1690 0.2538 0.0026; 0.0021 0.1634 0.2472; 0.0027 0.9944 0.5026; 0.1683 0.2410 0.4991; 0.9929 0.1681 0.7546; 0.1684 0.9179 0.2578; 0.9998 0.6712 0.7619; 0.1664 0.9189 0.7547; 0.3350 0.1697 0.2548; 0.5090 0.4170 0.2700; 0.5018 0.2482 0.5033; 0.3295 0.4943 0.0139; 0.4998 0.7541 0.0060; 0.5020 0.9160 0.2549; 0.5019 0.7486 0.5027; 0.4992 0.9183 0.7554; 0.8321 0.2477 0.0069; 0.6624 0.1638 0.2516; 0.6651 0.9943 0.5071; 0.8339 0.2346 0.4836; 0.6684 0.1717 0.7522; 0.8298 0.9175 0.2560; 0.8335 0.7487 0.5058; 0.6644 0.6730 0.7419; 0.8345 0.9210 0.7530", "Mg": "0.1610 0.4143 0.2818; 0.0045 0.4934 0.9911; 0.1692 0.7518 0.9994; 0.1675 0.7499 0.5110; 0.3314 0.0014 0.0068; 0.4966 0.2502 0.0009; 0.3351 0.9972 0.5033; 0.3328 0.1630 0.7542; 0.4982 0.4171 0.7363; 0.3368 0.6679 0.2520; 0.3451 0.5048 0.4949; 0.3373 0.6681 0.7608; 0.6671 0.0020 0.9987; 0.8297 0.4153 0.2590; 0.8325 0.7560 0.9987; 0.6633 0.6638 0.2639", "Sc": "0.1623 0.4191 0.7104; 0.9989 0.6659 0.2495; 0.8239 0.4317 0.6480; 0.6668 0.4991 0.9772", "O": "0.0003 0.9955 0.2023; 0.1668 0.2539 0.2045; 0.0053 0.1584 0.4476; 0.1793 0.4104 0.4839; 0.0007 0.0021 0.7030; 0.1648 0.2430 0.7034; 0.0009 0.1680 0.9539; 0.1721 0.4157 0.9302; 0.0035 0.4954 0.2001; 0.1703 0.7508 0.1988; 0.0022 0.6856 0.4422; 0.1705 0.9143 0.4562; 0.9902 0.5048 0.7261; 0.1685 0.7490 0.7116; 0.9999 0.6668 0.9679; 0.1680 0.9172 0.9539; 0.3338 0.0012 0.2048; 0.5002 0.2526 0.1990; 0.3358 0.1613 0.4542; 0.5003 0.4106 0.4643; 0.3329 0.9991 0.7017; 0.4971 0.2483 0.7069; 0.3320 0.1653 0.9518; 0.4913 0.4142 0.9438; 0.3286 0.4973 0.2164; 0.5016 0.7496 0.2041; 0.3315 0.6705 0.4503; 0.4992 0.9162 0.4535; 0.3359 0.5076 0.6962; 0.4969 0.7534 0.7051; 0.3345 0.6635 0.9592; 0.4980 0.9198 0.9550; 0.6661 0.9986 0.1966; 0.8324 0.2460 0.2085; 0.6623 0.1579 0.4511; 0.8345 0.4021 0.4553; 0.6665 0.0026 0.7081; 0.8327 0.2553 0.6928; 0.6649 0.1685 0.9521; 0.8353 0.4127 0.9718; 0.6651 0.5018 0.1898; 0.8278 0.7495 0.1981; 0.6686 0.6761 0.4577; 0.8334 0.9184 0.4543; 0.6675 0.5024 0.7471; 0.8361 0.7531 0.7097; 0.6669 0.6747 0.9516; 0.8343 0.9206 0.9524"}}, "run_times": ["one phase's search with PET-MAD, and its r²SCAN+rVV10 relaxations in our DFT code, 6 runs (94 atoms): 392 to 1,388 s each on 8 vCPUs (AMD EPYC 9755, Intel Xeon).", "one route's r²SCAN+rVV10 relaxations and elastic bands in our DFT code, with starts and steps from PET-MAD (94 atoms): 655 s on 8 vCPUs (AMD EPYC 9755).", "r²SCAN+rVV10 single points in our DFT code, with a search for lower electronic states and Bader charges (94 atoms): 891 s on 8 vCPUs (AMD EPYC 9755).", "the phases, bands and saddle relaxed again in r²SCAN, in our DFT code, with steps from PET-MAD (94 atoms): 787 s on 8 vCPUs (AMD EPYC 9755).", "r²SCAN single points in our DFT code, with a search for lower electronic states (94 atoms): 399 s on 8 vCPUs (AMD EPYC 9755).", "the phases, bands and saddle relaxed again in PBEsol, in our DFT code, with steps from PET-MAD (94 atoms): 528 s on 8 vCPUs (AMD EPYC 9755).", "PBEsol single points in our DFT code, with a search for lower electronic states (94 atoms): 100 s on 8 vCPUs (AMD EPYC 9755).", "the phases, bands and saddle relaxed again in LDA, in our DFT code, with steps from PET-MAD (94 atoms): 657 s on 8 vCPUs (AMD EPYC 9755).", "LDA single points in our DFT code, with a search for lower electronic states (94 atoms): 97 s on 8 vCPUs (AMD EPYC 9755).", "HSE06 single points in our DFT code, with a search for lower electronic states, 2 runs (94 atoms): 30 to 41 s each on one H100."]}